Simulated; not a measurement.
{"series": "A free film of ZrO2 with faces that come from the fluorite cube's {111}, 2 layers of cations thick, at its crystal's own lattice, with 4 × (H2O taken up) on each face of the cell", "what_changes": "the phase and its face", "about": "These values are gathered from the members' own records, and the series may have further members that aren't given here. A pair of members is compared in the methods that have both. The methods disagree on it if two put it in opposite orders, each by more than any stated margin, and it's otherwise too close to tell if one is within that margin. Signs are counted likewise. A percentage is null where the mean size is within the margin. Agreement between methods doesn't show that they're right.", "quantities": [{"quantity": "the mean surface energy of its two faces, against free H2O at 0 K, in J/m²", "methods_and_checks": ["Single points, in VASP unless another code is named, on r²SCAN+rVV10 structures that the learned potential PET-MAD searched, at 0 K with static nuclei. One-shot HSE06 is HSE06's energy and levels on r²SCAN+rVV10's orbitals, without self-consistency. r²SCAN+rVV10's adsorption energies of water, with no vibrations, against 10 heats measured on oxides' powders: 39% off on average (our mark is 25%), and 10 are too large in size; the changes between them are 59% off (mark 50%), and 26 of 33 go the right way. This missed our marks. r²SCAN+rVV10's adsorption energies of water and ammonia, with no vibrations, against 6 from thermal desorption off single faces of TiO2 and MgO: 24% off on average (our mark is 25%), and 5 are too large in size; the changes between them are 40% off (mark 50%), and 6 of 6 go the right way. This met our marks. r²SCAN+rVV10's surface energies with water, against 7 measured on powders: 62% off on average (our mark is 25%), and 0 are too large in size; the changes between them are 92% off (mark 50%), and 13 of 17 go the right way. This missed our marks. A search with twice the effort, from another seed, found a lower form, by over 0.02 J/m², in 3 of 34 films with an ending or moved ions that keep their phase. The largest gain was 0.09 J/m², or 8% of their mean surface energy. The records give the forms so found, but a film with no such start may have missed as much."], "members": [{"member": "monoclinic (P2₁/c), (-111)", "note": "Some of its molecules are on no cation, and its levels depend on how those are turned, so they aren't compared.", "r²SCAN+rVV10": -0.397, "r²SCAN": -0.413, "PBEsol": -0.492, "LDA": -0.797, "one-shot HSE06": -0.291, "HSE06": -0.299}, {"member": "monoclinic (P2₁/c), (111)", "r²SCAN+rVV10": -0.175, "r²SCAN": -0.196, "PBEsol": -0.23, "LDA": -0.51, "one-shot HSE06": -0.072, "HSE06": -0.078}, {"member": "polar orthorhombic (Pca2₁), (111)", "note": "Its faces have over 11 μC/cm² of uncancelled charge. Its polar shift is only rough, and can be off by up to 40% of the crystal's. It's taken from its middle cations' bonded anions alone, as the film is too thin or too rearranged for their whole cages. Some of its molecules are on no cation, and its levels depend on how those are turned, so they aren't compared."}, {"member": "tetragonal (P4₂/nmc), (101)", "r²SCAN+rVV10": -0.329, "r²SCAN": -0.352, "PBEsol": -0.363, "LDA": -0.666, "one-shot HSE06": -0.209, "HSE06": -0.213}], "agreement": {"margin": 0.02, "all methods": {"on_each_member's_sign": {"agree": 3, "disagree": 0}, "on_each_pair's_order": {"agree": 3, "disagree": 0}}, "r²SCAN against r²SCAN+rVV10": {"on_each_member's_sign": {"agree": 3, "disagree": 0}, "on_each_pair's_order": {"agree": 3, "disagree": 0}, "mean_difference": -0.02, "mean_absolute_difference_as_percent_of_the_mean_size": 6.7, "mean_absolute_difference_in_changes_between_members_as_percent_of_their_mean_size": 3.2}, "PBEsol against r²SCAN+rVV10": {"on_each_member's_sign": {"agree": 3, "disagree": 0}, "on_each_pair's_order": {"agree": 3, "disagree": 0}, "mean_difference": -0.0613, "mean_absolute_difference_as_percent_of_the_mean_size": 20.4, "mean_absolute_difference_in_changes_between_members_as_percent_of_their_mean_size": 27.5}, "LDA against r²SCAN+rVV10": {"on_each_member's_sign": {"agree": 3, "disagree": 0}, "on_each_pair's_order": {"agree": 3, "disagree": 0}, "mean_difference": -0.357, "mean_absolute_difference_as_percent_of_the_mean_size": 119.0, "mean_absolute_difference_in_changes_between_members_as_percent_of_their_mean_size": 29.3}, "one-shot HSE06 against r²SCAN+rVV10": {"on_each_member's_sign": {"agree": 3, "disagree": 0}, "on_each_pair's_order": {"agree": 3, "disagree": 0}, "mean_difference": 0.11, "mean_absolute_difference_as_percent_of_the_mean_size": 36.5, "mean_absolute_difference_in_changes_between_members_as_percent_of_their_mean_size": 7.7}, "HSE06 against r²SCAN+rVV10": {"on_each_member's_sign": {"agree": 3, "disagree": 0}, "on_each_pair's_order": {"agree": 3, "disagree": 0}, "mean_difference": 0.104, "mean_absolute_difference_as_percent_of_the_mean_size": 34.5, "mean_absolute_difference_in_changes_between_members_as_percent_of_their_mean_size": 8.6}}}, {"quantity": "the film's energy over the compound's usual crystal, against free H2O at 0 K, in meV per cation", "methods_and_checks": ["Single points, in VASP unless another code is named, on r²SCAN+rVV10 structures that the learned potential PET-MAD searched, at 0 K with static nuclei. One-shot HSE06 is HSE06's energy and levels on r²SCAN+rVV10's orbitals, without self-consistency. r²SCAN+rVV10's adsorption energies of water, with no vibrations, against 10 heats measured on oxides' powders: 39% off on average (our mark is 25%), and 10 are too large in size; the changes between them are 59% off (mark 50%), and 26 of 33 go the right way. This missed our marks. r²SCAN+rVV10's adsorption energies of water and ammonia, with no vibrations, against 6 from thermal desorption off single faces of TiO2 and MgO: 24% off on average (our mark is 25%), and 5 are too large in size; the changes between them are 40% off (mark 50%), and 6 of 6 go the right way. This met our marks. r²SCAN+rVV10's surface energies with water, against 7 measured on powders: 62% off on average (our mark is 25%), and 0 are too large in size; the changes between them are 92% off (mark 50%), and 13 of 17 go the right way. This missed our marks. A search with twice the effort, from another seed, found a lower form, by over 0.02 J/m², in 3 of 34 films with an ending or moved ions that keep their phase. The largest gain was 0.09 J/m², or 8% of their mean surface energy. The records give the forms so found, but a film with no such start may have missed as much."], "members": [{"member": "monoclinic (P2₁/c), (-111)", "note": "Some of its molecules are on no cation, and its levels depend on how those are turned, so they aren't compared.", "r²SCAN+rVV10": -275.2, "r²SCAN": -286.3, "PBEsol": -340.5, "LDA": -551.8, "one-shot HSE06": -201.7, "HSE06": -207.4}, {"member": "monoclinic (P2₁/c), (111)", "r²SCAN+rVV10": -134.6, "r²SCAN": -150.9, "PBEsol": -177.5, "LDA": -393.3, "one-shot HSE06": -55.3, "HSE06": -60.0}, {"member": "polar orthorhombic (Pca2₁), (111)", "note": "Its faces have over 11 μC/cm² of uncancelled charge. Its polar shift is only rough, and can be off by up to 40% of the crystal's. It's taken from its middle cations' bonded anions alone, as the film is too thin or too rearranged for their whole cages. Some of its molecules are on no cation, and its levels depend on how those are turned, so they aren't compared.", "r²SCAN+rVV10": -163.3, "r²SCAN": -167.8, "PBEsol": -203.3, "LDA": -437.7, "one-shot HSE06": -70.5, "HSE06": -74.7}, {"member": "tetragonal (P4₂/nmc), (101)", "r²SCAN+rVV10": -172.3, "r²SCAN": -170.1, "PBEsol": -178.6, "LDA": -418.2, "one-shot HSE06": -51.5, "HSE06": -55.8}], "agreement": {"margin": 3.0, "all methods": {"on_each_member's_sign": {"agree": 4, "disagree": 0}, "on_each_pair's_order": {"agree": 4, "disagree": 2}}, "r²SCAN against r²SCAN+rVV10": {"on_each_member's_sign": {"agree": 4, "disagree": 0}, "on_each_pair's_order": {"agree": 5, "disagree": 0, "too_close_to_tell": 1}, "mean_difference": -7.43, "mean_absolute_difference_as_percent_of_the_mean_size": 4.6, "mean_absolute_difference_in_changes_between_members_as_percent_of_their_mean_size": 14.4}, "PBEsol against r²SCAN+rVV10": {"on_each_member's_sign": {"agree": 4, "disagree": 0}, "on_each_pair's_order": {"agree": 4, "disagree": 1, "too_close_to_tell": 1}, "mean_difference": -38.6, "mean_absolute_difference_as_percent_of_the_mean_size": 20.7, "mean_absolute_difference_in_changes_between_members_as_percent_of_their_mean_size": 41.8}, "LDA against r²SCAN+rVV10": {"on_each_member's_sign": {"agree": 4, "disagree": 0}, "on_each_pair's_order": {"agree": 5, "disagree": 1}, "mean_difference": -264.0, "mean_absolute_difference_as_percent_of_the_mean_size": 141.6, "mean_absolute_difference_in_changes_between_members_as_percent_of_their_mean_size": 25.0}, "one-shot HSE06 against r²SCAN+rVV10": {"on_each_member's_sign": {"agree": 4, "disagree": 0}, "on_each_pair's_order": {"agree": 4, "disagree": 2}, "mean_difference": 91.6, "mean_absolute_difference_as_percent_of_the_mean_size": 49.2, "mean_absolute_difference_in_changes_between_members_as_percent_of_their_mean_size": 36.1}, "HSE06 against r²SCAN+rVV10": {"on_each_member's_sign": {"agree": 4, "disagree": 0}, "on_each_pair's_order": {"agree": 4, "disagree": 2}, "mean_difference": 86.9, "mean_absolute_difference_as_percent_of_the_mean_size": 46.6, "mean_absolute_difference_in_changes_between_members_as_percent_of_their_mean_size": 37.2}}}, {"quantity": "the film's gap, in eV", "methods_and_checks": ["Single points, in VASP unless another code is named, on r²SCAN+rVV10 structures that the learned potential PET-MAD searched, at 0 K with static nuclei. One-shot HSE06 is HSE06's energy and levels on r²SCAN+rVV10's orbitals, without self-consistency. The crystals' ionisation energies in HSE06, one-shot or self-consistent, against 9 from photoemission on oxides and GaN: 7% off on average (our mark is 10%), and 3 are too large in size; the changes between them are 71% off (mark 50%), and 24 of 27 go the right way. This missed our marks. A search with twice the effort, from another seed, found a lower form, by over 0.02 J/m², in 3 of 34 films with an ending or moved ions that keep their phase. The largest gain was 0.09 J/m², or 8% of their mean surface energy. The records give the forms so found, but a film with no such start may have missed as much. With hydrogen on the faces, the levels depend on which of several nearly tied arrangements is lowest. In 33 of our first 94 watered films with several forms, those within 0.1 eV of each other differed by over 0.5 eV in the vacuum's step, and by up to 1.9 eV, or 30% of an ionisation energy. One-shot gaps are wider than self-consistent ones by 10% in TiO2, 32% in CeO2, and within 5% of them in our other compounds that had both."], "members": [{"member": "monoclinic (P2₁/c), (-111)", "note": "Some of its molecules are on no cation, and its levels depend on how those are turned, so they aren't compared."}, {"member": "monoclinic (P2₁/c), (111)", "r²SCAN+rVV10": 4.58, "one-shot HSE06": 5.82, "HSE06": 5.72}, {"member": "polar orthorhombic (Pca2₁), (111)", "note": "Its faces have over 11 μC/cm² of uncancelled charge. Its polar shift is only rough, and can be off by up to 40% of the crystal's. It's taken from its middle cations' bonded anions alone, as the film is too thin or too rearranged for their whole cages. Some of its molecules are on no cation, and its levels depend on how those are turned, so they aren't compared."}, {"member": "tetragonal (P4₂/nmc), (101)", "r²SCAN+rVV10": 4.95, "one-shot HSE06": 5.87, "HSE06": 5.78}], "agreement": {"margin": 0.05, "all methods": {"on_each_member's_sign": {"agree": 2, "disagree": 0}, "on_each_pair's_order": {"agree": 0, "disagree": 0, "too_close_to_tell": 1}}, "one-shot HSE06 against r²SCAN+rVV10": {"on_each_member's_sign": {"agree": 2, "disagree": 0}, "on_each_pair's_order": {"agree": 0, "disagree": 0, "too_close_to_tell": 1}, "mean_difference": 1.08, "mean_absolute_difference_as_percent_of_the_mean_size": 22.7, "mean_absolute_difference_in_changes_between_members_as_percent_of_their_mean_size": 86.5}, "HSE06 against r²SCAN+rVV10": {"on_each_member's_sign": {"agree": 2, "disagree": 0}, "on_each_pair's_order": {"agree": 1, "disagree": 0}, "mean_difference": 0.985, "mean_absolute_difference_as_percent_of_the_mean_size": 20.7, "mean_absolute_difference_in_changes_between_members_as_percent_of_their_mean_size": 83.8}}}, {"quantity": "the crystal's ionisation energy through the film's faces, as their mean, in eV", "methods_and_checks": ["Single points, in VASP unless another code is named, on r²SCAN+rVV10 structures that the learned potential PET-MAD searched, at 0 K with static nuclei. One-shot HSE06 is HSE06's energy and levels on r²SCAN+rVV10's orbitals, without self-consistency. The crystals' ionisation energies in HSE06, one-shot or self-consistent, against 9 from photoemission on oxides and GaN: 7% off on average (our mark is 10%), and 3 are too large in size; the changes between them are 71% off (mark 50%), and 24 of 27 go the right way. This missed our marks. A search with twice the effort, from another seed, found a lower form, by over 0.02 J/m², in 3 of 34 films with an ending or moved ions that keep their phase. The largest gain was 0.09 J/m², or 8% of their mean surface energy. The records give the forms so found, but a film with no such start may have missed as much. With hydrogen on the faces, the levels depend on which of several nearly tied arrangements is lowest. In 33 of our first 94 watered films with several forms, those within 0.1 eV of each other differed by over 0.5 eV in the vacuum's step, and by up to 1.9 eV, or 30% of an ionisation energy. One-shot gaps are wider than self-consistent ones by 10% in TiO2, 32% in CeO2, and within 5% of them in our other compounds that had both."], "members": [{"member": "monoclinic (P2₁/c), (-111)", "note": "Some of its molecules are on no cation, and its levels depend on how those are turned, so they aren't compared."}, {"member": "monoclinic (P2₁/c), (111)", "r²SCAN+rVV10": 6.45, "one-shot HSE06": 7.18, "HSE06": 7.17}, {"member": "polar orthorhombic (Pca2₁), (111)", "note": "Its faces have over 11 μC/cm² of uncancelled charge. Its polar shift is only rough, and can be off by up to 40% of the crystal's. It's taken from its middle cations' bonded anions alone, as the film is too thin or too rearranged for their whole cages. Some of its molecules are on no cation, and its levels depend on how those are turned, so they aren't compared."}, {"member": "tetragonal (P4₂/nmc), (101)", "r²SCAN+rVV10": 6.02, "one-shot HSE06": 6.73, "HSE06": 6.73}], "agreement": {"margin": 0.05, "all methods": {"on_each_member's_sign": {"agree": 2, "disagree": 0}, "on_each_pair's_order": {"agree": 1, "disagree": 0}}, "one-shot HSE06 against r²SCAN+rVV10": {"on_each_member's_sign": {"agree": 2, "disagree": 0}, "on_each_pair's_order": {"agree": 1, "disagree": 0}, "mean_difference": 0.72, "mean_absolute_difference_as_percent_of_the_mean_size": 11.5, "mean_absolute_difference_in_changes_between_members_as_percent_of_their_mean_size": 4.7}, "HSE06 against r²SCAN+rVV10": {"on_each_member's_sign": {"agree": 2, "disagree": 0}, "on_each_pair's_order": {"agree": 1, "disagree": 0}, "mean_difference": 0.715, "mean_absolute_difference_as_percent_of_the_mean_size": 11.5, "mean_absolute_difference_in_changes_between_members_as_percent_of_their_mean_size": 2.3}}}, {"quantity": "the energy of the change from the bare film, against free H2O at 0 K, in eV for each (H2O taken up)", "methods_and_checks": ["Single points, in VASP unless another code is named, on r²SCAN+rVV10 structures that the learned potential PET-MAD searched, at 0 K with static nuclei. One-shot HSE06 is HSE06's energy and levels on r²SCAN+rVV10's orbitals, without self-consistency. r²SCAN+rVV10's adsorption energies of water, with no vibrations, against 10 heats measured on oxides' powders: 39% off on average (our mark is 25%), and 10 are too large in size; the changes between them are 59% off (mark 50%), and 26 of 33 go the right way. This missed our marks. r²SCAN+rVV10's adsorption energies of water and ammonia, with no vibrations, against 6 from thermal desorption off single faces of TiO2 and MgO: 24% off on average (our mark is 25%), and 5 are too large in size; the changes between them are 40% off (mark 50%), and 6 of 6 go the right way. This met our marks. r²SCAN+rVV10's surface energies with water, against 7 measured on powders: 62% off on average (our mark is 25%), and 0 are too large in size; the changes between them are 92% off (mark 50%), and 13 of 17 go the right way. This missed our marks. A search with twice the effort, from another seed, found a lower form, by over 0.02 J/m², in 3 of 34 films with an ending or moved ions that keep their phase. The largest gain was 0.09 J/m², or 8% of their mean surface energy. The records give the forms so found, but a film with no such start may have missed as much."], "members": [{"member": "monoclinic (P2₁/c), (-111)", "note": "Some of its molecules are on no cation, and its levels depend on how those are turned, so they aren't compared.", "r²SCAN+rVV10": -1.19, "r²SCAN": -1.056, "PBEsol": -1.072, "LDA": -1.429, "one-shot HSE06": -0.906, "HSE06": -0.911}, {"member": "monoclinic (P2₁/c), (111)", "r²SCAN+rVV10": -1.306, "r²SCAN": -1.163, "PBEsol": -1.146, "LDA": -1.545, "one-shot HSE06": -0.997, "HSE06": -1.001}, {"member": "polar orthorhombic (Pca2₁), (111)", "note": "Its faces have over 11 μC/cm² of uncancelled charge. Its polar shift is only rough, and can be off by up to 40% of the crystal's. It's taken from its middle cations' bonded anions alone, as the film is too thin or too rearranged for their whole cages. Some of its molecules are on no cation, and its levels depend on how those are turned, so they aren't compared.", "r²SCAN+rVV10": -1.235, "r²SCAN": -1.096, "PBEsol": -1.091, "LDA": -1.484, "one-shot HSE06": -0.941, "HSE06": -0.945}, {"member": "tetragonal (P4₂/nmc), (101)", "r²SCAN+rVV10": -1.222, "r²SCAN": -1.088, "PBEsol": -1.066, "LDA": -1.44, "one-shot HSE06": -0.934, "HSE06": -0.936}], "agreement": {"margin": 0.03, "all methods": {"on_each_member's_sign": {"agree": 4, "disagree": 0}, "on_each_pair's_order": {"agree": 3, "disagree": 0, "too_close_to_tell": 3}}, "r²SCAN against r²SCAN+rVV10": {"on_each_member's_sign": {"agree": 4, "disagree": 0}, "on_each_pair's_order": {"agree": 5, "disagree": 0, "too_close_to_tell": 1}, "mean_difference": 0.137, "mean_absolute_difference_as_percent_of_the_mean_size": 11.1, "mean_absolute_difference_in_changes_between_members_as_percent_of_their_mean_size": 8.9}, "PBEsol against r²SCAN+rVV10": {"on_each_member's_sign": {"agree": 4, "disagree": 0}, "on_each_pair's_order": {"agree": 3, "disagree": 0, "too_close_to_tell": 3}, "mean_difference": 0.145, "mean_absolute_difference_as_percent_of_the_mean_size": 11.7, "mean_absolute_difference_in_changes_between_members_as_percent_of_their_mean_size": 38.2}, "LDA against r²SCAN+rVV10": {"on_each_member's_sign": {"agree": 4, "disagree": 0}, "on_each_pair's_order": {"agree": 4, "disagree": 0, "too_close_to_tell": 2}, "mean_difference": -0.236, "mean_absolute_difference_as_percent_of_the_mean_size": 19.1, "mean_absolute_difference_in_changes_between_members_as_percent_of_their_mean_size": 25.8}, "one-shot HSE06 against r²SCAN+rVV10": {"on_each_member's_sign": {"agree": 4, "disagree": 0}, "on_each_pair's_order": {"agree": 4, "disagree": 0, "too_close_to_tell": 2}, "mean_difference": 0.294, "mean_absolute_difference_as_percent_of_the_mean_size": 23.7, "mean_absolute_difference_in_changes_between_members_as_percent_of_their_mean_size": 22.4}, "HSE06 against r²SCAN+rVV10": {"on_each_member's_sign": {"agree": 4, "disagree": 0}, "on_each_pair's_order": {"agree": 4, "disagree": 0, "too_close_to_tell": 2}, "mean_difference": 0.29, "mean_absolute_difference_as_percent_of_the_mean_size": 23.4, "mean_absolute_difference_in_changes_between_members_as_percent_of_their_mean_size": 22.7}}}, {"quantity": "the mean surface stress, in N/m", "methods_and_checks": ["Single points, in VASP unless another code is named, on r²SCAN+rVV10 structures that the learned potential PET-MAD searched, at 0 K with static nuclei. One-shot HSE06 is HSE06's energy and levels on r²SCAN+rVV10's orbitals, without self-consistency. It hasn't been checked against measurements. A search with twice the effort, from another seed, found a lower form, by over 0.02 J/m², in 3 of 34 films with an ending or moved ions that keep their phase. The largest gain was 0.09 J/m², or 8% of their mean surface energy. The records give the forms so found, but a film with no such start may have missed as much."], "members": [{"member": "monoclinic (P2₁/c), (-111)", "note": "Some of its molecules are on no cation, and its levels depend on how those are turned, so they aren't compared.", "r²SCAN+rVV10": 1.43}, {"member": "monoclinic (P2₁/c), (111)", "r²SCAN+rVV10": 0.47}, {"member": "polar orthorhombic (Pca2₁), (111)", "note": "Its faces have over 11 μC/cm² of uncancelled charge. Its polar shift is only rough, and can be off by up to 40% of the crystal's. It's taken from its middle cations' bonded anions alone, as the film is too thin or too rearranged for their whole cages. Some of its molecules are on no cation, and its levels depend on how those are turned, so they aren't compared."}, {"member": "tetragonal (P4₂/nmc), (101)", "r²SCAN+rVV10": 0.09}]}]}